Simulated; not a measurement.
{"formula": "Ba3Pd8Bi", "space_group": "R3m", "property": "Bader charges", "method": {"name": "r²SCAN, with Bader's analysis of the density", "program": "our DFT code", "known_error": "In our tests on over 100 crystals, our DFT code's and VASP's mean charges of an element differed by 0.01 e in the median, and by about 0.3 e at most, in perchlorates, where our DFT code's match a calculation with all the electrons."}, "notes": ["Sites are numbered by element in the order of the structure's list, and are given only where an element's atoms differ by 0.05 e or more.", "A Bader charge is not an oxidation state: in a salt it's usually smaller, and in an alloy it also counts how the atoms share the space.", "Our own script averages the atoms' charges, and gives any maximum of the density on a bond between two like atoms of a non-metal or metalloid to those atoms.", "Electrons between the atoms, as in an electride, count as an atom's unless the density has a maximum there.", "The values leave out spin–orbit coupling."], "values": {"mean_charges_e": {"Ba": 1.18, "Pd": -0.47, "Bi": 0.21}, "charges_of_unlike_sites_e": {"Pd1": -0.34, "Pd2": -0.54, "Pd3": -0.5, "Pd4": -0.46}, "mean_basin_volumes_Å3": {"Ba": 23.0, "Pd": 20.1, "Bi": 25.6}}, "structure": {"cell": {"a": 5.701, "c": 27.209}, "sites": [["Ba", "3a", 0, 0, 0], ["Ba", "3a", 0, 0, 0.1291], ["Ba", "3a", 0, 0, 0.5148], ["Pd", "3a", 0, 0, 0.3143], ["Pd", "3a", 0, 0, 0.8156], ["Pd", "9b", 0.165, 0.835, 0.3988], ["Pd", "9b", 0.1658, 0.8342, 0.9], ["Bi", "3a", 0, 0, 0.6466]], "relaxed_in": "r²SCAN", "starting_structure": "a calculated one from the Alexandria database"}, "ground_state": {"method": "r²SCAN", "program": "our DFT code", "energy_above_hull_meV_per_atom": 82, "magnetic_order": "none"}, "run_times": {"this_property": ["Our DFT code, r²SCAN single point with Bader charges (12 atoms, 392 k-points): 65 s on 4 vCPUs (Intel Xeon)."]}}